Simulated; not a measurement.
{"material": "amorphous Ca₂Sc₂O₅ on SiGe", "family": "amorphous insulators on silicon, germanium and other cubic channels", "design": {"channel": "SiGe", "host": "Ca", "guest": "Sc", "share": 0.5, "nitrogen": 0}, "what": "one cell of amorphous Ca₂Sc₂O₅", "formula": "Ca24Sc24O60", "method": "Quenched from the melt with the learned potential PET-MAD, which also gave the vibrations, and relaxed with its cell in r²SCAN (our DFT code). The gap with vibrations is from one snapshot, so its difference from the gap at rest is noisy. A gap is at Γ. It passes over one filled level for every 20 anions, and up to as many empty ones that are spread over fewer than ten atoms. Our DFT code is version 0.2.0, and VASP is version 6.6.1, in our patched build r10. PET-MAD gives forces in two ways, as the gradient of its energy and by a quicker direct prediction, which needn't agree with it. This cell was quenched with the gradient, and the glasses in the method's own check against measurements with the direct forces. The optical permittivity is from r²SCAN in VASP.", "check_against_measurements": {"summary": "This method failed its check, against internal photoemission from one group on 12 channels and photoemission from seven groups on silicon. Between channels, a change in the insulator's conduction edge over the channel's valence edge was 0.68 eV off (root mean square), where 0.5 was allowed and predicting no change gives 0.70. A change of insulator was 0.69 eV off for electrons, against 0.64, and 0.87 for holes, against 0.92. Without silica, both were about twice as far off as predicting no change. Against internal photoemission, the conduction edges of insulators other than silica lay 0.5 eV too low on silicon, on average, and 0.5 eV too high on germanium. Barriers for holes were 0.7 eV too high on average, and Al₂O₃'s and HfO₂'s on silicon 0.9 to 2.3 eV too high. Nine of the alloy channels weren't compared, SiGe among them. The channel's gap, which the barrier for electrons subtracts, is unchecked, as are the density, the permittivity and the bonds.", "properties": {}}, "caveats": ["By our own rule, a cell is partly crystallised if its cations' strongest Bragg peak is over half a perfect crystal's. Glassy ones have 0.15 to 0.4 of it, and some lie between.", "The hybrid's gaps of these glasses can miss those of real films by about 2 eV either way. Silica's is 9.9 eV against a measured 8.9 (Afanas'ev and Stesmans, 2000)."], "quench_ps": 14.1, "partly_crystallised": false, "density_g_cm3": 3.232, "optical_permittivity_zz": 3.643, "gap_ev": {"r2scan": 4.001, "hse06": 5.001, "dielectric_dependent_pbe0": 5.954, "dielectric_dependent_pbe0_with_vibrations": 5.746}, "cations": {"Ca": {"anions_around": 5.875, "median_bond_angstrom": 2.353}, "Sc": {"anions_around": 5.25, "median_bond_angstrom": 2.073}}, "largest_force_left_ev_angstrom": 0.046, "structure_from_learned_potential": {"lattice_angstrom": [[11.584, 0.0, 0.0], [0.0, 11.584, 0.0], [0.0, 0.0, 11.584]], "sites_fractional": [["Ca", 0.5394, 0.4287, 0.3197], ["O", 0.48, 0.2768, 0.2235], ["O", 0.9034, 0.5229, 0.3547], ["Ca", 0.2015, 0.095, 0.7532], ["Sc", 0.6437, 0.2923, 0.5762], ["O", 0.7895, 0.3575, 0.2337], ["O", 0.4284, 0.2758, 0.9762], ["Sc", 0.7605, 0.5311, 0.2625], ["O", 0.5599, 0.9566, 0.652], ["O", 0.8432, 0.9879, 0.5076], ["O", 0.2898, 0.8464, 0.063], ["O", 0.8826, 0.7174, 0.5642], ["O", 0.2935, 0.8241, 0.3262], ["O", 0.8147, 0.3084, 0.523], ["Sc", 0.3871, 0.1816, 0.1154], ["Ca", 0.1618, 0.5467, 0.6675], ["Sc", 0.958, 0.4115, 0.2162], ["O", 0.7078, 0.7939, 0.0606], ["Ca", 0.3498, 0.6337, 0.8728], ["Ca", 0.0298, 0.6292, 0.4508], ["O", 0.0029, 0.4783, 0.5806], ["Ca", 0.1257, 0.8261, 0.9574], ["Ca", 0.2788, 0.2904, 0.5595], ["Sc", 0.8013, 0.4673, 0.9808], ["Sc", 0.701, 0.8387, 0.8923], ["Sc", 0.8917, 0.697, 0.7522], ["O", 0.9859, 0.3856, 0.0375], ["Sc", 0.1549, 0.8292, 0.6984], ["O", 0.0873, 0.9531, 0.8228], ["O", 0.6496, 0.5535, 0.9528], ["O", 0.1485, 0.2424, 0.8729], ["O", 0.2779, 0.2296, 0.3736], ["Ca", 0.6485, 0.9263, 0.1886], ["Ca", 0.8092, 0.2068, 0.0953], ["O", 0.3829, 0.0945, 0.5344], ["Sc", 0.3956, 0.9129, 0.9326], ["O", 0.6554, 0.5608, 0.4117], ["O", 0.4086, 0.5732, 0.3312], ["O", 0.4645, 0.7352, 0.4968], ["Sc", 0.6392, 0.5664, 0.7808], ["Ca", 0.5384, 0.417, 0.0514], ["O", 0.0824, 0.2343, 0.6157], ["Ca", 0.2541, 0.4391, 0.3416], ["Ca", 0.0628, 0.5449, 0.9398], ["Sc", 0.8308, 0.8341, 0.4385], ["Sc", 0.1277, 0.1876, 0.2901], ["O", 0.3508, 0.2506, 0.7262], ["Ca", 0.3021, 0.6553, 0.1637], ["O", 0.389, 0.0428, 0.8245], ["O", 0.6549, 0.4547, 0.6499], ["Sc", 0.2981, 0.3257, 0.8647], ["Ca", 0.4796, 0.522, 0.5613], ["Ca", 0.7344, 0.0362, 0.673], ["O", 0.0761, 0.3616, 0.3332], ["Ca", 0.8047, 0.5194, 0.5388], ["O", 0.6188, 0.1439, 0.463], ["O", 0.1842, 0.721, 0.5626], ["O", 0.4983, 0.7831, 0.1946], ["O", 0.1753, 0.6227, 0.3213], ["O", 0.1395, 0.9745, 0.5914], ["O", 0.9891, 0.9277, 0.0677], ["O", 0.6146, 0.1923, 0.7136], ["O", 0.7886, 0.0529, 0.2157], ["O", 0.9343, 0.159, 0.9468], ["O", 0.2185, 0.213, 0.1275], ["O", 0.7026, 0.3199, 0.9791], ["O", 0.1027, 0.6759, 0.074], ["O", 0.0687, 0.6946, 0.7827], ["O", 0.4591, 0.0225, 0.0686], ["Sc", 0.0701, 0.2297, 0.0291], ["Sc", 0.2982, 0.6823, 0.4371], ["O", 0.4776, 0.5963, 0.7388], ["Sc", 0.456, 0.1848, 0.3906], ["Sc", 0.5668, 0.6793, 0.0595], ["Sc", 0.4642, 0.1029, 0.6828], ["O", 0.2282, 0.4832, 0.8448], ["O", 0.9862, 0.1899, 0.1808], ["Sc", 0.9586, 0.0054, 0.2147], ["Sc", 0.5519, 0.6895, 0.3458], ["O", 0.8783, 0.8155, 0.8786], ["O", 0.5211, 0.7954, 0.9108], ["O", 0.2974, 0.8129, 0.7994], ["O", 0.9339, 0.8303, 0.2977], ["O", 0.8716, 0.5382, 0.8381], ["O", 0.4199, 0.5783, 0.0383], ["O", 0.7288, 0.007, 0.8786], ["Ca", 0.5957, 0.1675, 0.9047], ["Ca", 0.5458, 0.9486, 0.4636], ["O", 0.127, 0.0091, 0.281], ["O", 0.6066, 0.5661, 0.1894], ["Sc", 0.9969, 0.0689, 0.5666], ["O", 0.858, 0.5584, 0.1193], ["Ca", 0.4867, 0.7874, 0.6948], ["O", 0.6709, 0.8268, 0.3669], ["Ca", 0.2533, 0.9896, 0.4325], ["Ca", 0.8954, 0.7502, 0.0876], ["Sc", 0.9265, 0.9995, 0.8815], ["Ca", 0.9666, 0.264, 0.7768], ["O", 0.2834, 0.4908, 0.5268], ["O", 0.4421, 0.028, 0.3094], ["O", 0.9916, 0.1595, 0.4178], ["O", 0.9158, 0.0872, 0.7207], ["Ca", 0.7947, 0.1608, 0.3812], ["Sc", 0.991, 0.3288, 0.4931], ["O", 0.4938, 0.3382, 0.4862], ["Sc", 0.3816, 0.9096, 0.1992], ["Ca", 0.1185, 0.805, 0.2369], ["O", 0.7048, 0.7221, 0.7508]]}, "structure_after_r2scan": {"lattice_angstrom": [[11.632, 0.065, -0.105], [0.065, 11.368, 0.088], [-0.105, 0.088, 11.661]], "sites_fractional": [["Ca", 0.5363, 0.4298, 0.3206], ["O", 0.482, 0.2778, 0.2222], ["O", 0.9062, 0.4976, 0.3702], ["Ca", 0.1972, 0.0975, 0.7483], ["Sc", 0.642, 0.2949, 0.5758], ["O", 0.7898, 0.3438, 0.2336], ["O", 0.4303, 0.2789, 0.9739], ["Sc", 0.7654, 0.5179, 0.2715], ["O", 0.5578, 0.9572, 0.6544], ["O", 0.8409, 0.9914, 0.5044], ["O", 0.2888, 0.8499, 0.063], ["O", 0.8793, 0.7153, 0.57], ["O", 0.297, 0.8243, 0.3245], ["O", 0.8129, 0.3067, 0.5266], ["Sc", 0.3905, 0.1832, 0.113], ["Ca", 0.1632, 0.5496, 0.6655], ["Sc", 0.9576, 0.3949, 0.2077], ["O", 0.7082, 0.8007, 0.0645], ["Ca", 0.3537, 0.634, 0.8772], ["Ca", 0.0255, 0.6345, 0.4468], ["O", 0.0055, 0.4735, 0.5871], ["Ca", 0.1205, 0.8314, 0.9627], ["Ca", 0.2711, 0.291, 0.5523], ["Sc", 0.8064, 0.4637, 0.9844], ["Sc", 0.7005, 0.8423, 0.8949], ["Sc", 0.8887, 0.6984, 0.7554], ["O", 0.9834, 0.3848, 0.0294], ["Sc", 0.1521, 0.8298, 0.7009], ["O", 0.0832, 0.9555, 0.8205], ["O", 0.6556, 0.5566, 0.9597], ["O", 0.1467, 0.2479, 0.8656], ["O", 0.2818, 0.2321, 0.3676], ["Ca", 0.6421, 0.9325, 0.193], ["Ca", 0.8125, 0.1942, 0.0874], ["O", 0.3807, 0.09, 0.5299], ["Sc", 0.3936, 0.915, 0.9329], ["O", 0.6591, 0.5551, 0.4151], ["O", 0.4086, 0.5751, 0.33], ["O", 0.4656, 0.7328, 0.4998], ["Sc", 0.6435, 0.5646, 0.7871], ["Ca", 0.5445, 0.4161, 0.0546], ["O", 0.0808, 0.2337, 0.6046], ["Ca", 0.2551, 0.4421, 0.3382], ["Ca", 0.0672, 0.5438, 0.934], ["Sc", 0.8274, 0.8334, 0.4441], ["Sc", 0.1336, 0.1884, 0.2837], ["O", 0.3458, 0.2545, 0.7185], ["Ca", 0.3065, 0.6575, 0.1637], ["O", 0.3865, 0.0468, 0.8227], ["O", 0.6559, 0.4558, 0.6541], ["Sc", 0.2995, 0.3256, 0.8599], ["Ca", 0.4792, 0.5217, 0.5682], ["Ca", 0.7281, 0.0439, 0.6613], ["O", 0.0829, 0.3617, 0.3237], ["Ca", 0.8047, 0.5194, 0.5484], ["O", 0.6183, 0.1412, 0.47], ["O", 0.1839, 0.7265, 0.561], ["O", 0.4985, 0.7826, 0.1958], ["O", 0.1734, 0.6254, 0.3235], ["O", 0.1343, 0.9774, 0.5926], ["O", 0.9987, 0.9162, 0.0952], ["O", 0.6078, 0.1962, 0.7128], ["O", 0.7905, 0.0497, 0.2191], ["O", 0.9364, 0.1564, 0.9403], ["O", 0.2201, 0.2069, 0.1217], ["O", 0.7044, 0.3181, 0.9786], ["O", 0.1081, 0.6698, 0.0701], ["O", 0.0652, 0.6943, 0.7809], ["O", 0.4612, 0.0229, 0.0666], ["Sc", 0.0707, 0.2264, 0.0201], ["Sc", 0.2981, 0.6795, 0.4389], ["O", 0.4805, 0.5928, 0.7464], ["Sc", 0.4559, 0.1833, 0.3903], ["Sc", 0.571, 0.6811, 0.0641], ["Sc", 0.46, 0.1054, 0.6802], ["O", 0.2321, 0.4869, 0.8428], ["O", 0.9891, 0.1952, 0.1743], ["Sc", 0.9595, 0.0028, 0.2328], ["Sc", 0.5547, 0.688, 0.3477], ["O", 0.879, 0.818, 0.8844], ["O", 0.5216, 0.7979, 0.9132], ["O", 0.2965, 0.8139, 0.8003], ["O", 0.9409, 0.8199, 0.3174], ["O", 0.867, 0.5368, 0.8373], ["O", 0.4251, 0.5788, 0.0434], ["O", 0.729, 0.0124, 0.8714], ["Ca", 0.5938, 0.1692, 0.9009], ["Ca", 0.5407, 0.9428, 0.4672], ["O", 0.1285, 0.0092, 0.2911], ["O", 0.6133, 0.5656, 0.1957], ["Sc", 0.9933, 0.0762, 0.559], ["O", 0.8613, 0.5508, 0.1303], ["Ca", 0.4874, 0.7871, 0.7007], ["O", 0.6686, 0.8273, 0.3698], ["Ca", 0.2487, 0.9787, 0.4404], ["Ca", 0.8938, 0.7481, 0.0914], ["Sc", 0.9195, 0.0056, 0.8624], ["Ca", 0.9683, 0.2777, 0.7588], ["O", 0.2833, 0.496, 0.524], ["O", 0.4547, 0.0279, 0.3042], ["O", 0.9837, 0.164, 0.4057], ["O", 0.9099, 0.0958, 0.7113], ["Ca", 0.786, 0.1663, 0.3775], ["Sc", 0.9833, 0.3391, 0.4771], ["O", 0.4919, 0.3389, 0.4856], ["Sc", 0.3816, 0.9113, 0.1994], ["Ca", 0.1195, 0.804, 0.2342], ["O", 0.7033, 0.7254, 0.7552]]}, "run_times": ["r²SCAN and HSE06 on the channel's crystal in our DFT code (8 atoms): 40 s on 16 vCPUs (AMD EPYC).", "melt and quench of the insulator on the channel with PET-MAD, 10 runs (230 atoms): 980 to 1,509 s each on 16 vCPUs (AMD EPYC, Intel Xeon).", "r²SCAN relaxation of the stack in our DFT code, 10 runs (230 atoms): 177 to 952 s each on 16 vCPUs (AMD EPYC, Intel Xeon).", "melt, quench and vibrations of the glass with PET-MAD, on its energy's gradient, 6 runs (108 atoms): 1,648 to 3,803 s each on 4 vCPUs (AMD EPYC, Intel Xeon).", "r²SCAN relaxation of the glass in our DFT code, 6 runs (108 atoms): 116 to 347 s each on 16 vCPUs (AMD EPYC, Intel Xeon).", "levels of the glass in our DFT code, once with HSE06 and twice with dielectric-dependent PBE0, 6 runs (108 atoms): 269 to 684 s each on 16 vCPUs (AMD EPYC, Intel Xeon)."]}